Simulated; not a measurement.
{"formula": "Y2W3O12", "space_group": "Pbcn", "property": "phonon spectrum", "method": {"name": "harmonic phonons by finite displacements in r²SCAN", "program": "The DFT code for the forces and phonopy 4.13 for the interpolation, with our own scripts for the force constants and sums", "known_error": "In our tests of r²SCAN on insulators without moments, the highest optical frequency at Γ, without any longitudinal shift, was typically 1.3% from the measured one (91 crystals) and the entropy at 298 K 1.2% (62), with nine in ten within about 6 and 4%, but one soft polar mode was 30% too low."}, "notes": ["The force constants are from frozen waves at 8 distinct wavevectors, on a superlattice that is at least 20 Å across.", "The LO–TO splitting is from Born charges and ε∞ found by perturbation theory with r²SCAN.", "The sums over the modes are given whether or not the crystal survives to each temperature, and leave out anharmonicity and thermal expansion.", "An instability between the calculated wavevectors could be missed, as could a weak one to a uniform strain.", "The Debye temperature is that of a Debye spectrum with the same mean frequency, and can lie far from the usual one, which rests on the sound waves.", "The dispersion's lines are in the reciprocal axes of the conventional cell, and run from Γ up to the wave that doubles the primitive cell. A point with * is interpolated, which is least sure for the lowest branches, and can make a real mode imaginary. At ζ = 0 the longitudinal modes have their shift for that direction. Only the lowest and the highest modes are listed, and … stands for the rest.", "Wavevectors q are in the reciprocal axes of the conventional cell.", "The values leave out spin–orbit coupling.", "The remaining notes are on the crystal's structure and ground state.", "A real form can lie above another if it is made at high pressure or temperature. DFT can also misrank two forms, as r²SCAN puts rutile above anatase, and hcp Co above bcc.", "In a wide-gap oxide of Ti, V, Nb, Ta, Mo or W, the gap in r²SCAN is typically 0 to 15% below the measured edge of absorption, by our tests."], "caution": "Some of these results are doubtful; see the notes after them.", "structure": {"cell": {"a": 14.05, "b": 10.05, "c": 10.158}, "sites": [["Y", "8d", 0.1179, 0.2508, 0.032], ["W", "4c", 0, 0.5256, 0.25], ["W", "8d", 0.143, 0.1085, 0.3844], ["O", "8d", 0.0329, 0.1802, 0.431], ["O", "8d", 0.0616, 0.3727, 0.8646], ["O", "8d", 0.0831, 0.4232, 0.1662], ["O", "8d", 0.139, 0.0658, 0.9121], ["O", "8d", 0.1627, 0.1394, 0.2145], ["O", "8d", 0.236, 0.18, 0.4794]], "relaxed_in": "r²SCAN", "starting_structure": "a calculated one from the Materials Project"}, "values": {"has_imaginary_modes": null, "highest_frequency_cm-1": 1019, "optical_frequencies_at_gamma_cm-1": [30, 32, 35, 36, 38, 42, 42, 42, 42, 43, 49, 52, 53, 57, 57, 57, 60, 60, 61, 62, 62, 66, 68, 68, 68, 70, 70, 72, 72, 75, 75, 77, 79, 80, 81, 82, 87, 92, 93, 101, 104, 108, 108, 109, 114, 117, 120, 120, 127, 131, 131, 135, 138, 138, 140, 143, 143, 151, 161, 168, 168, 173, 173, 176, 176, 177, 179, 181, 186, 189, 190, 190, 192, 193, 193, 201, 207, 209, 209, 216, 218, 218, 220, 220, 221, 228, 230, 230, 231, 231, 232, 234, 236, 278, 282, 283, 286, 287, 288, 290, 290, 291, 292, 292, 294, 295, 300, 300, 300, 302, 305, 306, 307, 307, 309, 310, 311, 311, 313, 315, 316, 319, 323, 323, 324, 324, 326, 328, 329, 329, 331, 333, 333, 334, 335, 335, 336, 338, 338, 340, 343, 343, 346, 346, 349, 353, 354, 357, 357, 360, 363, 365, 365, 832, 834, 835, 836, 836, 836, 837, 837, 838, 838, 838, 838, 839, 840, 840, 841, 841, 842, 842, 843, 844, 844, 845, 845, 846, 846, 847, 847, 849, 949, 968, 969, 974, 982, 983, 989, 1003, 1004, 1004, 1005, 1005, 1005, 1006, 1008, 1010, 1012, 1015, 1019], "frequencies_at_zone_boundary_cm-1": {"q = (1/2, 1/2, 0)": [17, 17, 18, 18, 35, 35, 38, 38, 44, 44, 45, 45, 47, 47, 48, 48, 58, 58, 59, 59, 61, 61, 66, 66, 68, 68, 75, 75, 76, 76, 82, 82, 86, 86, 86, 86, 95, 95, 98, 98, 106, 106, 106, 106, 110, 110, 111, 111, 116, 116, 120, 120, 126, 126, 131, 131, 136, 136, 140, 140, 144, 144, 146, 146, 157, 157, 158, 158, 159, 159, 162, 162, 204, 204, 206, 206, 210, 210, 211, 211, 219, 219, 220, 220, 221, 221, 225, 225, 227, 227, 228, 228, 239, 239, 242, 242, 280, 280, 284, 284, 286, 286, 293, 293, 294, 294, 296, 296, 299, 299, 302, 302, 304, 304, 305, 305, 311, 311, 313, 313, 314, 314, 317, 317, 319, 319, 322, 322, 325, 325, 329, 329, 330, 330, 331, 331, 333, 333, 337, 337, 339, 339, 343, 343, 343, 343, 347, 347, 356, 356, 357, 357, 362, 362, 363, 363, 834, 834, 834, 834, 836, 836, 836, 836, 838, 838, 839, 839, 840, 840, 841, 841, 842, 842, 842, 842, 844, 844, 846, 846, 846, 846, 848, 848, 964, 964, 965, 965, 976, 976, 981, 981, 1004, 1004, 1005, 1005, 1006, 1006, 1009, 1009, 1013, 1013, 1015, 1015], "q = (1/2, 0, 0)": [19, 19, 21, 21, 31, 31, 42, 42, 43, 43, 45, 45, 51, 51, 52, 52, 55, 55, 58, 58, 60, 60, 63, 63, 63, 63, 66, 66, 70, 70, 71, 71, 79, 79, 79, 79, 90, 90, 94, 94, 94, 94, 99, 99, 108, 108, 115, 115, 115, 115, 123, 123, 126, 126, 136, 136, 141, 141, 144, 144, 150, 150, 150, 150, 172, 172, 176, 176, 179, 179, 187, 187, 191, 191, 191, 191, 198, 198, 203, 203, 216, 216, 217, 217, 222, 222, 226, 226, 229, 229, 232, 232, 232, 232, 245, 245, 282, 282, 282, 282, 288, 288, 291, 291, 292, 292, 294, 294, 297, 297, 301, 301, 305, 305, 306, 306, 307, 307, 310, 310, 314, 314, 316, 316, 321, 321, 323, 323, 325, 325, 327, 327, 331, 331, 333, 333, 335, 335, 336, 336, 339, 339, 342, 342, 342, 342, 349, 349, 355, 355, 356, 356, 364, 364, 366, 366, 833, 833, 835, 835, 836, 836, 838, 838, 838, 838, 839, 839, 840, 840, 840, 840, 842, 842, 843, 843, 844, 844, 845, 845, 847, 847, 847, 847, 945, 945, 974, 974, 978, 978, 986, 986, 1004, 1004, 1005, 1005, 1006, 1006, 1008, 1008, 1010, 1010, 1017, 1017], "q = (1/2, 0, 1/2)": [19, 19, 19, 19, 38, 38, 38, 38, 45, 45, 45, 45, 47, 47, 47, 47, 60, 60, 60, 60, 66, 66, 66, 66, 71, 71, 71, 71, 74, 74, 74, 74, 87, 87, 87, 87, 96, 96, 96, 96, 105, 105, 105, 105, 107, 107, 107, 107, 119, 119, 119, 119, 129, 129, 129, 129, 141, 141, 141, 141, 144, 144, 144, 144, 154, 154, 154, 154, 165, 165, 165, 165, 204, 204, 204, 204, 208, 208, 208, 208, 220, 220, 220, 220, 223, 223, 223, 223, 227, 227, 227, 227, 242, 242, 242, 242, 283, 283, 283, 283, 289, 289, 289, 289, 295, 295, 295, 295, 298, 298, 298, 298, 306, 306, 306, 306, 310, 310, 310, 310, 315, 315, 315, 315, 322, 322, 322, 322, 326, 326, 326, 326, 330, 330, 330, 330, 338, 338, 338, 338, 342, 342, 342, 342, 345, 345, 345, 345, 356, 356, 356, 356, 364, 364, 364, 364, 836, 836, 836, 836, 836, 836, 836, 836, 838, 838, 838, 838, 840, 840, 840, 840, 841, 841, 841, 841, 845, 845, 845, 845, 848, 848, 848, 848, 963, 963, 963, 963, 979, 979, 979, 979, 1004, 1004, 1004, 1004, 1007, 1007, 1007, 1007, 1014, 1014, 1014, 1014], "q = (0, 0, 1/2)": [21, 21, 32, 32, 37, 37, 39, 39, 41, 41, 47, 47, 49, 49, 50, 50, 52, 52, 55, 55, 62, 62, 65, 65, 68, 68, 68, 68, 70, 70, 71, 71, 82, 82, 91, 91, 93, 93, 93, 93, 101, 101, 107, 107, 109, 109, 115, 115, 118, 118, 122, 122, 128, 128, 132, 132, 135, 135, 140, 140, 149, 149, 152, 152, 156, 156, 159, 159, 168, 168, 175, 175, 196, 196, 197, 197, 212, 212, 212, 212, 218, 218, 218, 218, 223, 223, 223, 223, 228, 228, 228, 228, 230, 230, 245, 245, 282, 282, 287, 287, 288, 288, 288, 288, 294, 294, 297, 297, 298, 298, 300, 300, 303, 303, 304, 304, 309, 309, 312, 312, 315, 315, 316, 316, 318, 318, 322, 322, 326, 326, 328, 328, 330, 330, 333, 333, 334, 334, 340, 340, 340, 340, 343, 343, 343, 343, 346, 346, 355, 355, 361, 361, 361, 361, 364, 364, 835, 835, 836, 836, 837, 837, 837, 837, 838, 838, 839, 839, 839, 839, 840, 840, 841, 841, 842, 842, 844, 844, 846, 846, 847, 847, 848, 848, 963, 963, 964, 964, 972, 972, 985, 985, 1004, 1004, 1004, 1004, 1007, 1007, 1008, 1008, 1012, 1012, 1016, 1016], "q = (0, 1/2, 0)": [22, 22, 26, 26, 31, 31, 37, 37, 40, 40, 41, 41, 48, 48, 55, 55, 57, 57, 58, 58, 60, 60, 62, 62, 64, 64, 70, 70, 74, 74, 77, 77, 80, 80, 84, 84, 96, 96, 98, 98, 103, 103, 103, 103, 112, 112, 112, 112, 121, 121, 122, 122, 130, 130, 131, 131, 134, 134, 140, 140, 149, 149, 151, 151, 156, 156, 156, 156, 164, 164, 179, 179, 188, 188, 200, 200, 214, 214, 218, 218, 218, 218, 219, 219, 220, 220, 221, 221, 224, 224, 228, 228, 237, 237, 246, 246, 280, 280, 285, 285, 286, 286, 293, 293, 294, 294, 297, 297, 298, 298, 301, 301, 302, 302, 306, 306, 309, 309, 312, 312, 315, 315, 316, 316, 319, 319, 322, 322, 324, 324, 327, 327, 329, 329, 332, 332, 335, 335, 340, 340, 340, 340, 341, 341, 346, 346, 347, 347, 358, 358, 358, 358, 359, 359, 362, 362, 834, 834, 835, 835, 836, 836, 837, 837, 838, 838, 838, 838, 841, 841, 841, 841, 842, 842, 842, 842, 844, 844, 844, 844, 847, 847, 848, 848, 967, 967, 968, 968, 968, 968, 985, 985, 1003, 1003, 1004, 1004, 1007, 1007, 1009, 1009, 1012, 1012, 1016, 1016], "q = (1/2, 1/2, 1/2)": [28, 28, 28, 28, 32, 32, 32, 32, 37, 37, 37, 37, 45, 45, 45, 45, 54, 54, 54, 54, 62, 62, 62, 62, 68, 68, 68, 68, 78, 78, 78, 78, 82, 82, 82, 82, 93, 93, 93, 93, 104, 104, 104, 104, 109, 109, 109, 109, 118, 118, 118, 118, 127, 127, 127, 127, 139, 139, 139, 139, 153, 153, 153, 153, 177, 177, 177, 177, 183, 183, 183, 183, 188, 188, 188, 188, 199, 199, 199, 199, 216, 216, 216, 216, 220, 220, 220, 220, 230, 230, 230, 230, 235, 235, 235, 235, 282, 282, 282, 282, 291, 291, 291, 291, 296, 296, 296, 296, 300, 300, 300, 300, 302, 302, 302, 302, 310, 310, 310, 310, 313, 313, 313, 313, 322, 322, 322, 322, 325, 325, 325, 325, 330, 330, 330, 330, 336, 336, 336, 336, 342, 342, 342, 342, 348, 348, 348, 348, 358, 358, 358, 358, 365, 365, 365, 365, 835, 835, 835, 835, 836, 836, 836, 836, 838, 838, 838, 838, 839, 839, 839, 839, 842, 842, 842, 842, 844, 844, 844, 844, 848, 848, 848, 848, 968, 968, 968, 968, 974, 974, 974, 974, 1004, 1004, 1004, 1004, 1011, 1011, 1011, 1011, 1012, 1012, 1012, 1012], "q = (0, 1/2, 1/2)": [29, 29, 29, 29, 38, 38, 38, 38, 42, 42, 42, 42, 44, 44, 44, 44, 48, 48, 48, 48, 59, 59, 59, 59, 66, 66, 66, 66, 72, 72, 72, 72, 82, 82, 82, 82, 89, 89, 89, 89, 102, 102, 102, 102, 111, 111, 111, 111, 120, 120, 120, 120, 125, 125, 125, 125, 144, 144, 144, 144, 162, 162, 162, 162, 177, 177, 177, 177, 183, 183, 183, 183, 186, 186, 186, 186, 201, 201, 201, 201, 212, 212, 212, 212, 219, 219, 219, 219, 229, 229, 229, 229, 234, 234, 234, 234, 281, 281, 281, 281, 292, 292, 292, 292, 296, 296, 296, 296, 299, 299, 299, 299, 303, 303, 303, 303, 310, 310, 310, 310, 313, 313, 313, 313, 319, 319, 319, 319, 326, 326, 326, 326, 330, 330, 330, 330, 337, 337, 337, 337, 342, 342, 342, 342, 348, 348, 348, 348, 359, 359, 359, 359, 364, 364, 364, 364, 835, 835, 835, 835, 837, 837, 837, 837, 838, 838, 838, 838, 840, 840, 840, 840, 842, 842, 842, 842, 844, 844, 844, 844, 848, 848, 848, 848, 966, 966, 966, 966, 976, 976, 976, 976, 1004, 1004, 1004, 1004, 1010, 1010, 1010, 1010, 1013, 1013, 1013, 1013]}, "dispersion_cm-1": {"(ζ, 0, 0)": {"ζ = 0": [0, 0, 0, 30, 31, 36, 36, 38, 41, 42, 42, 42, 43, 49, 52, 53, 57, 57, "…", 1008, 1010, 1012, 1015, 1019], "ζ = 1/4*": [10, 11, 17, 29, 30, 34, 37, 39, 41, 45, 45, 45, 48, 49, 50, "…", 1008, 1010, 1012, 1016, 1019], "ζ = 1/2": [19, 19, 21, 21, 31, 31, 42, 42, 43, 43, 45, 45, 51, 51, 52, 52, 55, 55, 59, 59, 60, 60, 63, 63, 63, 63, 66, 66, 70, 70, "…", 1005, 1005, 1006, 1006, 1008, 1008, 1010, 1010, 1017, 1017]}, "(0, ζ, 0)": {"ζ = 0": [0, 0, 0, 30, 31, 35, 36, 38, 41, 42, 42, 42, 43, 49, 52, 53, 57, 57, "…", 1008, 1010, 1012, 1015, 1019], "ζ = 1/4*": [14, 19, 27, 31, 32, 32, 33, 38, 38, 39, 39, 45, 47, 48, 51, "…", 1009, 1011, 1012, 1015, 1018], "ζ = 1/2": [22, 22, 26, 26, 31, 31, 37, 37, 40, 40, 41, 41, 48, 48, 55, 55, 57, 57, 58, 58, 60, 60, 62, 62, 64, 64, 70, 70, 74, 74, "…", 1004, 1004, 1007, 1007, 1009, 1009, 1012, 1012, 1016, 1016]}, "(0, 0, ζ)": {"ζ = 0": [0, 0, 0, 30, 31, 35, 36, 38, 42, 42, 42, 42, 43, 49, 52, 53, 57, 57, 57, "…", 1008, 1010, 1012, 1015, 1019], "ζ = 1/4*": [13, 19, 28, 32, 35, 35, 35, 38, 42, 42, 44, 45, 46, 48, 50, 50, "…", 1007, 1010, 1014, 1014, 1018], "ζ = 1/2": [21, 21, 32, 32, 37, 37, 39, 39, 41, 41, 47, 47, 49, 49, 50, 50, 52, 52, 55, 55, 62, 62, 65, 65, 68, 68, 68, 68, 70, 70, "…", 1004, 1004, 1007, 1007, 1008, 1008, 1012, 1012, 1016, 1016]}}, "density_of_states": {"bin_width_cm-1": 100, "percent_of_modes": [20, 17, 17, 22, 0, 0, 0, 0, 14, 4, 6]}, "mean_frequency_cm-1": 366, "mean_frequency_by_element_cm-1": {"Y": 190, "W": 202, "O": 436}, "debye_temperature_of_the_mean_frequency_K": 702, "widest_gap_cm-1": 466, "branch_groups": [{"branches": 96, "range_cm-1": [0, 259], "kinetic_energy_percent": {"O": 48, "W": 29, "Y": 23}}, {"branches": 60, "range_cm-1": [278, 366], "kinetic_energy_percent": {"O": 89}}, {"branches": 28, "range_cm-1": [832, 849], "kinetic_energy_percent": {"O": 89, "W": 11}}, {"branches": 8, "range_cm-1": [941, 989], "kinetic_energy_percent": {"O": 92}}, {"branches": 12, "range_cm-1": [1003, 1019], "kinetic_energy_percent": {"O": 99}}], "zero_point_energy_meV_per_atom": 68.0, "vibrational_free_energy_meV_per_atom": {"50 K": 67, "100 K": 64, "200 K": 49, "298 K": 27, "600 K": -77, "1000 K": -269}, "vibrational_entropy_J_per_K_mol_atoms": {"50 K": 3.8, "100 K": 9.2, "200 K": 18.4, "298 K": 25.3, "600 K": 39.9, "1000 K": 51.9}, "isochoric_heat_capacity_J_per_K_mol_atoms": {"50 K": 5.4, "100 K": 10.4, "200 K": 16.0, "298 K": 18.8, "600 K": 22.6, "1000 K": 24.0}, "isochoric_specific_heat_at_298_K_J_per_g_K": 0.347, "mean_on_site_force_constant_N_per_m": {"Y": 225, "W": 1101, "O": 281}, "rms_displacement_along_one_axis_at_298_K_Å": null, "rms_displacement_along_one_axis_at_0_K_Å": null, "rms_displacement_by_axis_at_298_K_Å": null}, "ground_state": {"method": "r²SCAN", "program": "dft", "energy_above_hull_meV_per_atom": 17, "magnetic_order": "none"}, "notes_on_the_results": {"notes": ["The optical frequencies at Γ are without the shift of the longitudinal modes, which takes none above the highest.", "The zone's boundary is listed only where a wave doubles the cell. The softest mode there has 46% of its kinetic energy on W, 41% on O and 13% on Y. O moves furthest.", "A mode at Γ or on the zone's boundary is too soft, beside the calculation's noise, to be sure of its frequency or that it's real, so the displacements are unsettled and may be far off, and the sums at 50 to 200 K are less sure than the rest.", "The remaining notes are on the crystal's structure and ground state.", "The crystal lies 17 meV per atom above another structure of this formula, one built by analogy in space group C2/c."]}, "run_times": {"this_property": ["r²SCAN single point, 131 runs: from 36 s (68 atoms, 16 k-points) to 4.5 min (136 atoms, 8 k-points) on 16 vCPUs, summing to 3.2 h.", "r²SCAN single point, 104 runs (136 atoms, 8 k-points): 55 s to 4.7 min each on 16 vCPUs, summing to 3.1 h.", "r²SCAN DFPT permittivity and Born charges with their ground state (68 atoms, 8 k-points, further k-points of its own for the field's response): 88 s on 16 vCPUs (AMD EPYC).", "phonopy, phonon spectrum and thermal properties from given force constants (68 atoms): 48 s on 4 vCPUs (Intel Xeon).", "phonopy, phonon density of states from given force constants (68 atoms): 6 s on 4 vCPUs (Intel Xeon).", "phonopy, phonon dispersion from given force constants (68 atoms): 5 s on 4 vCPUs (Intel Xeon).", "Together these used 102 vCPU-hours."]}}